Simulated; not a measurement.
{"formula": "Ba2Ir2SnSi", "space_group": "P4mm", "property": "plasma frequency and Fermi velocity", "method": {"name": "r²SCAN+rVV10", "program": "The DFT code and BoltzTraP2 26.3.1", "known_error": "In our tests on 28 metals, its plasma frequencies missed the measured ones by 13% in the median and were mostly too high, most of all in the magnets Fe and FeSn, at 1.7 and 2.6 times the measured."}, "notes": ["BoltzTraP2 interpolated the bands from 429 irreducible k-points. The sums over the Fermi surface are at 300 K, without spin–orbit coupling. The plasma frequency is Drude's, unscreened. All electrons are taken to have one mean free path λ, which isn't calculated. Correlations that make electrons heavier are left out.", "These are the figures of the magnetic order that is given, and can change much with that order."], "caution": "The crystal's structure or ground state is in some doubt; see the notes after the results.", "structure": {"cell": {"a": 4.25, "c": 9.731}, "sites": [["Ba", "1a", 0, 0, 0], ["Ba", "1b", 0.5, 0.5, 0.4014], ["Ir", "2c", 0.5, 0, 0.7231], ["Sn", "1a", 0, 0, 0.5622], ["Si", "1b", 0.5, 0.5, 0.8321]], "relaxed_in": "r²SCAN+rVV10", "starting_structure": "a calculated one from the Open Quantum Materials Database"}, "values": {"plasma_frequency_eV": 2.1, "rms_fermi_velocity_1e5_m_per_s": 3.3, "resistivity_times_mean_free_path_1e-16_ohm_m2": 38.8, "lowest_plasma_frequency_eV": 1.17, "highest_plasma_frequency_eV": 2.44, "resistivity_times_mean_free_path_along_best_axis_1e-16_ohm_m2": 30.1, "resistivity_times_mean_free_path_along_worst_axis_1e-16_ohm_m2": 91.7}, "ground_state": {"method": "r²SCAN+rVV10", "program": "dft", "energy_above_hull_meV_per_atom": 114, "magnetic_order": "antiferromagnetic", "kind_of_order_is_decided_in_this_method": false}, "notes_on_the_results": {"notes": ["The plasma frequency is 2.44 eV in the ab plane and 1.17 along c, with a root mean square of 2.10. On their own k-mesh, these sums have 0.45 states per eV and atom at the Fermi level.", "The resistivity times λ is 30.1 × 10⁻¹⁶ Ω m² in the ab plane and 91.7 along c, with a harmonic mean of 38.8.", "The remaining notes are on the crystal's structure and ground state.", "The magnetic order is undecided, since the lowest states are too close to rank with confidence. Each spin is spread over several atoms or lies between them. The spin density's absolute value adds up to 0.74 μB per formula unit, and the moments within atomic spheres, without their signs, to 0.13. The state that counts as parallel spins has a net moment of 0.77 μB per formula unit. DFT often gives a metal weak moments that the real one lacks, so this one's may not be real.", "A further run with spin–orbit coupling ended with markedly other moments than the ground state's, which may or may not be the coupling's doing."]}, "run_times": {"this_property": ["r²SCAN+rVV10 single point with band energies, 2 runs (12 atoms, 256 k-points, spin-polarised): 84 s (bands at 40 k-points) and 2.4 min (bands at 77 k-points) on 4 vCPUs (Intel Xeon).", "r²SCAN+rVV10 single point with band energies, 5 runs (12 atoms, 256 k-points, spin-polarised): from 66 s (bands at 180 k-points) to 7.7 min (bands at 320 k-points) on 16 vCPUs (Intel Xeon), summing to 17 min.", "BoltzTraP2, band interpolation and Boltzmann transport, 4 runs (12 atoms): from 5 s (16 bands, 77 irreducible k-points) to 6 s (14 bands, 40 irreducible k-points) on 4 vCPUs (AMD EPYC), summing to 21 s.", "Together these used 4.7 vCPU-hours."]}}